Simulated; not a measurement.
{"formula": "In2CrF5", "space_group": "C2/m", "property": "Bader charges", "method": {"name": "r²SCAN+U+rVV10 (U = 1 eV on Cr), with Bader's analysis of the density", "program": "our DFT code", "known_error": "In our tests on over 100 crystals, our DFT code's and VASP's mean charges of an element differed by 0.01 e in the median, and by about 0.3 e at most, in perchlorates, where our DFT code's match a calculation with all the electrons."}, "notes": ["A Bader charge is not an oxidation state: in a salt it's usually smaller, and in an alloy it also counts how the atoms share the space.", "Our own script averages the atoms' charges, and gives any maximum of the density on a bond between two like atoms of a non-metal or metalloid to those atoms.", "The remaining notes are on the crystal's structure and ground state.", "In our tests on five chlorides and bromides, the gap in r²SCAN with a U was up to 1.5 eV too narrow. We have tested no fluoride, whose gap may be several eV too narrow.", "r²SCAN+U+rVV10 can choose the wrong magnetic order, or give one to a crystal that really has none."], "values": {"mean_charges_e": {"In": 0.92, "Cr": 2.06, "F": -0.78}, "mean_basin_volumes_Å3": {"In": 27.4, "Cr": 7.5, "F": 14.1}}, "structure": {"cell": {"a": 10.682, "b": 6.545, "c": 3.861, "beta": 100.71}, "sites": [["In", "4i", 0.3352, 0, 0.3159], ["Cr", "2a", 0, 0, 0], ["F", "2c", 0, 0, 0.5], ["F", "8j", 0.1317, 0.2001, 0.071]], "relaxed_in": "r²SCAN+U+rVV10 (U = 1 eV on Cr)", "starting_structure": "a calculated one from the Alexandria database"}, "ground_state": {"method": "r²SCAN+U+rVV10", "program": "our DFT code", "energy_above_hull_meV_per_atom": 48, "magnetic_order": "antiferromagnetic"}, "notes_on_the_results": {"notes": ["The remaining notes are on the crystal's structure and ground state.", "Another structure of this formula, one built by analogy with a form of In₂VF₅, in space group P-1, lies 34 meV per atom below the crystal."]}, "run_times": {"this_property": ["Our DFT code, r²SCAN+U+rVV10 single point with Bader charges (16 atoms, 180 k-points, spin-polarised): 46 s on 16 vCPUs (AMD EPYC)."]}}